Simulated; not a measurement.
{"formula": "MnAl2O4", "space_group": "Imma", "property": "altermagnetism and spin splitting", "method": {"name": "r²SCAN+U (U = 1.7 eV on Mn)", "program": "dft", "known_error": "Its classing of a given order agreed with a second analysis for all 137 antiferromagnets in our tests, so it is as sure as the calculated order and structure."}, "notes": ["The remaining notes are on the crystal's structure and ground state.", "In our tests on oxides of divalent Mn or Ni, the gap in r²SCAN with a U was mostly too narrow, by up to 1.8 eV.", "r²SCAN+U can choose the wrong magnetic order, or give one to a crystal that really has none."], "structure": {"cell": {"a": 5.682, "b": 5.88, "c": 8.263}, "sites": [["Mn", "4c", 0.25, 0.25, 0.25], ["Al", "4a", 0, 0, 0], ["Al", "4e", 0, 0.25, 0.6381], ["O", "8h", 0, 0.0119, 0.7714], ["O", "8i", 0.236, 0.25, 0.9915]], "relaxed_in": "r²SCAN+U (U = 1.7 eV on Mn)", "starting_structure": "a guess, made by putting other elements into another crystal's structure, and relaxing or resizing it with learned potentials"}, "values": {"is_altermagnet": false, "largest_spin_moment_within_a_sphere_μB": 4.14, "best_other_order_less_best_altermagnet_meV_per_magnetic_atom": -4.9}, "measured": ["Measured on MnAl2O4 (spinel, Fd-3m): ordered moment 3.58 μB (for Mn, 4.2 K, tetrahedral site, inversion 0.042, not corrected for inversion, neutron diffraction).", "Measured on MnAl2O4 (spinel, Fd-3m): ordered moment 3.3 μB (for Mn, neutron diffraction).", "Measured on MnAl2O4 (spinel, Fd-3m): ordered moment 3.7 μB (for Mn, neutron diffraction)."], "ground_state": {"method": "r²SCAN+U", "program": "dft", "energy_above_hull_meV_per_atom": 125, "magnetic_order": "antiferromagnetic"}, "notes_on_the_results": {"notes": ["In the calculated order, spins are opposed in all of the Mn–Mn pairs at 2.84 Å. The real crystal's pattern can be another.", "It isn't an altermagnet, since a translation takes one spin's atoms to the other's, which makes the two spins' bands the same at every k-point. Of the orders that were searched, the best altermagnet lies 4.9 meV per Mn higher. That compares the best order of each sort on the structure and k-points of the search's rougher runs, and so leaves out what each gains by relaxing.", "The remaining notes are on the crystal's structure and ground state.", "The crystal lies 125 meV per atom above another structure of this formula, one from the Materials Project in space group Fd-3m."]}}